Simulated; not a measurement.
{"formula": "Sc6Mg2Fe", "space_group": "Amm2", "property": "magnetocrystalline anisotropy and orbital moments", "method": {"name": "r²SCAN with spin–orbit coupling, in the projected form, by second variation, summed by tetrahedra", "program": "dft", "known_error": "On 20 ferromagnetic metals in our tests, given their measured structures and orders, it had the measured easy direction for 16 and the anisotropy constant within a factor of two for 10, but another order can reverse its sign. r²SCAN has no unique form for spins that can tilt. On 60 random magnets with small cells, in the DFT code but with smearing, older PAW data and coarser k-meshes, the spin–orbit part in its multicollinear form, which we trust less, differed from the projected form's by a median of 21%, and had the other sign for 6. In the projected form, second variation came within 10% of self-consistent runs for 56 of the 58 of those that had both."}, "notes": ["The anisotropy is for 0 K, and includes the dipolar energy. We haven't tested the orbital moments against measurements.", "An element's sites are numbered as they come in the structure.", "The remaining notes are on the crystal's structure and ground state.", "r²SCAN puts the magnetic metals Cr, Fe and Co too low in energy beside many of their compounds, so one that has been made can seem unstable, most of all where that element is among its competing phases.", "r²SCAN can give a metal moments that are too large, or that the real one lacks, and can choose the wrong order."], "structure": {"cell": {"a": 3.424, "b": 14.386, "c": 8.465}, "sites": [["Sc", "2a", 0, 0, 0], ["Sc", "2b", 0.5, 0, 0.3511], ["Sc", "4d", 0, 0.1152, 0.616], ["Sc", "4e", 0.5, 0.1813, 0.9253], ["Mg", "4d", 0, 0.1707, 0.242], ["Fe", "2b", 0.5, 0, 0.7624]], "relaxed_in": "r²SCAN", "starting_structure": "a calculated one from the Alexandria database"}, "values": {"anisotropy_constant_MJ_per_m3": 0.044, "anisotropy_energy_meV_per_magnetic_atom": 0.057, "easy_axis": "b", "hard_axis": "a", "direction_is_clear_of_the_k_point_error": true, "orbital_moments_μB": {"spins along b": {"Sc1": -0.005, "Sc4": -0.002, "Fe": 0.042}, "spins along c": {"Sc1": -0.002, "Sc4": -0.003, "Fe": 0.041}}}, "ground_state": {"method": "r²SCAN", "program": "dft", "energy_above_hull_meV_per_atom": 98, "magnetic_order": "ferrimagnetic"}, "notes_on_the_results": {"notes": ["Spin–orbit coupling is added to the collinear state by second variation. In r²SCAN the spin moments within atomic spheres are Sc1 −0.29, Sc2 0.19, Sc3 −0.12, Sc4 −0.26, Mg −0.08, Fe 2.13 μB.", "The easiest direction is b. Spins along c cost 0.057 meV per magnetic atom more, and along a, the hardest, 0.210. The barrier between the first two is K = 0.044 MJ/m³, to within about 0.005 from the k-points and how they are summed.", "In meV per magnetic atom, the energy along c less that along b is made of +0.060 from spin–orbit coupling in second variation with smearing, +0.000 from removing the smearing and −0.003 from the dipolar fields between the atoms (without a sample's shape). Half the change in each element's spin–orbit energy is Sc −0.006, Mg +0.000, Fe +0.066. That splits what two elements cause together equally between them, and would add up to the first part if second order were exact.", "Orbital moments are means over a site's atoms, projected on orthogonalised (Löwdin) atomic orbitals, in second variation, and positive where parallel to the atom's spin.", "The dipolar part is summed over the spin density of the run without spin–orbit coupling. It leaves out each atom's field on itself, taking an atom to be all the points that lie nearest to it. With touching spheres as the atoms, it would be −0.002 meV per magnetic atom, in place of −0.003.", "In its projected form, r²SCAN sees the spin density only along the direction that is being tested, so a tilt of the spins away from that direction has no exchange field.", "The finest k-mesh has 1,848 points. The directions' energies are summed on it by tetrahedra, which have no smearing but converge more slowly with the k-mesh. The density, the spin and orbital moments and the elements' shares have a Gaussian smearing of 0.1 eV. The PAW data and the cutoff, of 561 eV, are the defaults of the DFT code."]}, "run_times": {"this_property": ["r²SCAN single point (9 atoms, 231 k-points, spin-polarised): 1.8 min on 4 vCPUs (Intel Xeon).", "NumPy and SciPy, dipolar sum over the spin density: 6 s on 4 vCPUs (Intel Xeon).", "r²SCAN single point with force-theorem magnetic anisotropy, continued from the converged state (9 atoms, 231 k-points, 1,848-point k-mesh for the non-self-consistent bands, spin-polarised): 9.4 min on 4 vCPUs (Intel Xeon).", "Together these used 45 vCPU-minutes."]}}